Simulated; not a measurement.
{"property": "core-level binding energies and their shifts (XPS)", "surface": "hydroxylated α-Al₂O₃(0001), with 15.3 bridging OH per nm²", "species": "Ru(dmbd)(CO)3 (tricarbonyl(2,3-dimethylbutadiene)ruthenium), adsorbed whole. No atom of it is within bonding distance of the surface, and it has no ordinary hydrogen bond.", "structure_from": "r²SCAN+rVV10 in our DFT code relaxed it, after a search with a learned potential. It's the lowest structure found in which the adsorbate stays whole, and its reactions, which may lead lower, weren't searched for. In that functional it lies at -0.76 eV from the clean slab and the free adsorbate.", "series": ["Core levels after adsorption of compounds of Ru on hydroxylated α-Al₂O₃(0001), with 15.3 bridging OH per nm², changing the ligands", "Core levels after adsorption of Ru(dmbd)(CO)3 on hydroxylated crystalline oxides, changing the oxide", "Core levels after adsorption of Ru(dmbd)(CO)3 on the metals, nitrides and oxides that meet in selective deposition, changing the surface"], "slab": "The slab was cut from the bulk crystal, with 4 Al–O₃–Al layers, of which the lowest is held. Each outer Al was replaced by three H. Its back is bare and relaxed. Here its cell has 49 Al, 87 O, 31 H, Ru and 9 C in all, on 1.37 nm², which makes 0.73 of the added species per nm².", "definition": "A binding energy is the energy that takes one electron out of that atom's core shell, with the other electrons relaxed and the nuclei held, as in the main line of an X-ray photoelectron spectrum (XPS). It counts from the clean face's vacuum level, with the substrate's own lines held where they are on the clean face, as spectra are aligned in practice. A measured spectrum counts from the sample's Fermi level, and so lies several eV lower, so it's the distances between the lines here, the substrate's included, that compare with one. A shift is this line less the other, so that a positive one is a higher binding energy. Its initial-state part is the change in the depth of the shell's Kohn–Sham level without a hole, and its final-state part is the rest, which is negative where the hole is better screened. Satellites, multiplets and vibrations are left out.", "method": "Plane-wave PAW DFT in VASP 6.6.1, in r²SCAN, HSE06 and PBEsol, all on that one structure, with a cutoff of 450 eV, real-space projectors, Gaussian smearing of 0.05 eV, the Γ point, and the Coulomb kernel cut off across the vacuum. The PAW files are Al_GW, O, H, Ru and C. Each energy is the difference of two self-consistent total energies, with and without the hole (ΔSCF). The hole is spherical and has no spin, and the rest of the core is frozen. The runs have no spin. The electron leaves the slab. Our own classical correction turns the thin slab, with a hole in every cell, into a thick solid with one hole. It treats the hole as a charge in a layered dielectric (after Komsa and Pasquarello, Phys. Rev. Lett. 110, 095505, 2013), whose permittivity is the slab's own answer to a field in r²SCAN. With a hole the bands' fillings are held, with few or no empty bands, so VASP's warnings of too few bands and of their order are expected. The energy is minimised until a step gains under 3 meV, or for at most 16 steps (twice, if those still gain over 30), in PBEsol from the ground state's orbitals, and then in each other functional from the last one's. That aims at the state which grows out of the ground state, though where the hole pulls an empty level down, electrons can drift into it. Charges are Bader's, from critic2, and count the hole's own. They're only a rough guide to a shift, since a hole makes its atom's basin swell, and the border between two atoms of one element moves easily. So a species' gain of Bader electrons overstates what the hole draws from the slab, most of all where its atom is bonded to the surface. A bond here is a distance within about 0.4 Å of the sum of two covalent radii.", "scale": "The calculation gives only differences, so each functional is made to match one measured line of each element, which no shift depends on: Ru 3d5/2 at 280 eV from the Fermi level in ruthenium (as given by the X-Ray Data Booklet), with HSE06 made to match r²SCAN on RuCp2 gas instead; O 1s at 539.9 eV in H2O gas (as given by Ozaki et al., 2016); C 1s at 290.84 eV in CH4 gas (as given by Wang and Chong, 2025); Al 2p3/2 at 72.7 eV from the Fermi level in aluminium (as given by Preobrajenski et al., 2021), with HSE06 made to match r²SCAN on AlCl3 gas instead. ", "known_errors": "Our lab check was on OH, water and small molecules on oxides, half of them on TiO₂. r²SCAN missed 14 measured shifts between two lines of one element in one sample by 0.30 eV on average, or 11% of their mean size (HSE06 by 0.31 eV and PBEsol by 0.29 eV), and by 1.1 at most, and had the right sign in 14 of the 14 of 0.2 eV or more. It missed 4 distances between lines of unlike elements by 0.34 eV on average, or 0.16% (HSE06 by 0.26 eV and PBEsol by 0.53 eV), and by 0.5 at most. That met our own marks. It had no case like this one, with such a species on this sort of substrate, so these values' errors may be larger. A transition metal's own line in a compound is less sure: r²SCAN missed 6 measured shifts of Ti, Cr, Fe and Co between gases by 0.45 eV on average, or 18% (HSE06 by 0.30 eV). The scale of Ru and Al is set in a metallic crystal, and carries over to other materials less well. On such scales r²SCAN's binding energies of gases were off from measurements by -0.1 to +0.1 eV for Sn, -1.2 to -0.3 eV for Ti, -1.1 to -0.3 eV for Cr, +0.3 to +0.4 eV for Fe and +0.2 to +0.9 eV for Co (at most 0.3%), and no other element was tested. A distance between such a line and another element's has that error too, and shifts between like compounds should be surer. On the molecules by which we chose the PAW files, r²SCAN's shifts differed on average from those of all-electron PySCF, whose whole core relaxes, by 0.34 eV for Ru (5%; 3 molecules; 0.07 eV in the final-state part alone), 0.03 eV for O (2%; 8 molecules; 0.05 eV in the final-state part alone), 0.05 eV for C (1%; 10 molecules; 0.03 eV in the final-state part alone) and 0.15 eV for Al (6%; 6 molecules; 0.09 eV in the final-state part alone). In tests on a few insulators and semiconductors, a line moved by 0.03 eV on average and 0.16 at most with the holes twice as far apart, at the same coverage (21 holes, in PBEsol); by 0.03 eV on average and 0.10 at most with a thicker slab (9 holes, in PBEsol); by 0.01 eV on average and 0.08 at most with a finer k-mesh (15 holes, in PBEsol); by 0.03 eV on average and 0.13 at most with a cutoff of 600 eV and exact projectors (9 holes, in r²SCAN). Between our thin slabs of one compound, the distance of the substrate's own lines from each other varies by up to about 0.4 eV (0.7 in SrTiO₃). No shift of a surface species from a free molecule was checked against measurements, and such a one also has the error of the face's vacuum level. The lines are for this coverage, and include the field of the species in the other cells. In three PBEsol tests outside metals, a quarter of the coverage moved a line by 0.14 to 0.37 eV, or 14 to 27% of the species' change to the vacuum level. A line also depends on its structure: bonds 0.02 Å shorter moved one molecule's Hf 4f by 0.22 eV.", "substrate": {"about": "Its own lines are of a hole on one atom near the clean slab's middle, which is only 4 Å under its outermost atoms, moved by their initial-state shifts to the mean of that element's atoms there.", "binding_energy_eV": {"Al 2p3/2": {"r²SCAN": 77.52, "HSE06": 77.42, "PBEsol": 77.28}, "O 1s": {"r²SCAN": 534.24, "HSE06": 534.16, "PBEsol": 534.34}}, "standard_deviation_of_those_atoms'_levels_in_r²SCAN_eV": {"Al": 0.13, "O": 0.04}, "electronic_permittivity_in_the_slab's_middle_in_r²SCAN": 3.1, "change_of_the_vacuum_level_from_the_clean_face's_in_r²SCAN_eV": 0.89}, "lines": [{"line": "Ru 3d5/2", "atom": "Ru1", "which_is": "Ru in Ru(dmbd)(CO)3 (which has no bond to the surface), bonded to 7 C", "atoms_like_it_with_itself": 1, "bond_lengths_ang": {"C": "1.91 to 2.22"}, "height_over_the_clean_face's_outermost_heavy_atom_ang": 4.8, "binding_energy_eV": {"r²SCAN": 286.13, "HSE06": 286.02, "PBEsol": 285.92}, "shifts": [{"from": "free Ru(dmbd)(CO)3's Ru bonded to 7 C", "eV": {"r²SCAN": -1.28, "HSE06": -1.24, "PBEsol": -1.3}, "initial-state_part_in_r²SCAN_eV": -0.6, "final-state_part_in_r²SCAN_eV": -0.68}], "in_r²SCAN": {"bader_charge_without_and_with_the_hole_e": [0.75, 0.38], "species'_gain_of_bader_electrons_with_the_hole": 0.06, "correction_for_the_hole's_images_already_included_eV": 2.81}}, {"line": "O 1s", "atom": "O2", "which_is": "O in Ru(dmbd)(CO)3 (which has no bond to the surface), bonded to C", "atoms_like_it_with_itself": 3, "bond_lengths_ang": {"C": [1.15]}, "height_over_the_clean_face's_outermost_heavy_atom_ang": 6.6, "binding_energy_eV": {"r²SCAN": 537.97, "HSE06": 538.07, "PBEsol": 537.96}, "shifts": [{"from": "the substrate's own line", "eV": {"r²SCAN": 3.73, "HSE06": 3.92, "PBEsol": 3.61}, "initial-state_part_in_r²SCAN_eV": 3.62, "final-state_part_in_r²SCAN_eV": 0.11}, {"from": "free Ru(dmbd)(CO)3's O bonded to C", "eV": {"r²SCAN": -1.2, "HSE06": -1.16, "PBEsol": -1.22}, "initial-state_part_in_r²SCAN_eV": -0.56, "final-state_part_in_r²SCAN_eV": -0.64}], "in_r²SCAN": {"bader_charge_without_and_with_the_hole_e": [-1.15, -0.68], "species'_gain_of_bader_electrons_with_the_hole": 0.06, "correction_for_the_hole's_images_already_included_eV": 2.88}}, {"line": "C 1s", "atom": "C3", "which_is": "C in Ru(dmbd)(CO)3 (which has no bond to the surface), bonded to 2 H, C and Ru", "atoms_like_it_with_itself": 2, "bond_lengths_ang": {"H": [1.08, 1.09], "C": [1.44], "Ru": [2.2]}, "height_over_the_clean_face's_outermost_heavy_atom_ang": 3.1, "binding_energy_eV": {"r²SCAN": 288.5, "HSE06": 288.53, "PBEsol": 288.61}, "shifts": [{"from": "free Ru(dmbd)(CO)3's C bonded to 2 H, C and Ru", "eV": {"r²SCAN": -1.32, "HSE06": -1.29, "PBEsol": -1.35}, "initial-state_part_in_r²SCAN_eV": -0.56, "final-state_part_in_r²SCAN_eV": -0.76}], "in_r²SCAN": {"bader_charge_without_and_with_the_hole_e": [-0.17, -1.18], "species'_gain_of_bader_electrons_with_the_hole": 0.06, "correction_for_the_hole's_images_already_included_eV": 2.75}}, {"line": "C 1s", "atom": "C4", "which_is": "C in Ru(dmbd)(CO)3 (which has no bond to the surface), bonded to 3 C and Ru", "atoms_like_it_with_itself": 2, "bond_lengths_ang": {"C": [1.43, 1.44, 1.5], "Ru": [2.22]}, "height_over_the_clean_face's_outermost_heavy_atom_ang": 3.1, "binding_energy_eV": {"r²SCAN": 289.68, "HSE06": 289.76, "PBEsol": 289.78}, "shifts": [{"from": "free Ru(dmbd)(CO)3's C bonded to 3 C and Ru", "eV": {"r²SCAN": -1.34, "HSE06": -1.31, "PBEsol": -1.37}, "initial-state_part_in_r²SCAN_eV": -0.6, "final-state_part_in_r²SCAN_eV": -0.74}], "in_r²SCAN": {"bader_charge_without_and_with_the_hole_e": [-0.12, -1.19], "species'_gain_of_bader_electrons_with_the_hole": 0.06, "correction_for_the_hole's_images_already_included_eV": 2.76}}, {"line": "C 1s", "atom": "C5", "which_is": "C in Ru(dmbd)(CO)3 (which has no bond to the surface), bonded to O and Ru", "atoms_like_it_with_itself": 3, "bond_lengths_ang": {"O": [1.15], "Ru": [1.91]}, "height_over_the_clean_face's_outermost_heavy_atom_ang": 6.0, "binding_energy_eV": {"r²SCAN": 291.76, "HSE06": 292.23, "PBEsol": 291.73}, "shifts": [{"from": "free Ru(dmbd)(CO)3's C bonded to O and Ru", "eV": {"r²SCAN": -1.25, "HSE06": -1.21, "PBEsol": -1.27}, "initial-state_part_in_r²SCAN_eV": -0.6, "final-state_part_in_r²SCAN_eV": -0.65}], "in_r²SCAN": {"bader_charge_without_and_with_the_hole_e": [0.98, 0.43], "species'_gain_of_bader_electrons_with_the_hole": 0.06, "range_of_the_like_atoms'_initial-state_shifts_from_this_one_eV": [0.0, 0.06], "correction_for_the_hole's_images_already_included_eV": 2.86}}, {"line": "C 1s", "atom": "C6", "which_is": "C in Ru(dmbd)(CO)3 (which has no bond to the surface), bonded to 3 H and C", "atoms_like_it_with_itself": 2, "bond_lengths_ang": {"H": [1.09, 1.09, 1.1], "C": [1.5]}, "height_over_the_clean_face's_outermost_heavy_atom_ang": 3.2, "binding_energy_eV": {"r²SCAN": 289.25, "HSE06": 289.26, "PBEsol": 289.21}, "shifts": [{"from": "free Ru(dmbd)(CO)3's C bonded to 3 H and C", "eV": {"r²SCAN": -1.67, "HSE06": -1.64, "PBEsol": -1.7}, "initial-state_part_in_r²SCAN_eV": -0.88, "final-state_part_in_r²SCAN_eV": -0.79}], "in_r²SCAN": {"bader_charge_without_and_with_the_hole_e": [0.01, -1.12], "species'_gain_of_bader_electrons_with_the_hole": 0.05, "correction_for_the_hole's_images_already_included_eV": 2.71}}], "agreement_of_the_functionals": {"shifts_whose_sign_they_agree_on": 7, "shifts_whose_sign_they_disagree_on": 0, "their_mean_span": "0.10 eV, or 6% of the shifts' mean size"}, "clean_face's_top_atoms'_binding_energies_in_r²SCAN_eV": ["O bonded to H and 2 Al, 0.0 Å deep: 535.89", "O bonded to 4 Al, 2.2 Å deep: 534.48"], "structure": {"about": "In Å, with z along the outward normal. The atoms with lines are numbered, and the rest of the species and the slab's nearest atoms follow.", "cell_ang": [[12.576, 0.0, 0.0], [-6.288, 10.891, 0.0], [0.0, 0.0, 24.0]], "atoms": ["Ru1 0.00 0.00 0.00", "O2 2.44 -0.04 1.85", "C3 -1.30 0.45 -1.71", "C4 1.08 0.92 -1.70", "C5 -1.09 0.98 1.23", "C6 -0.56 2.89 -1.58", "C -0.25 1.43 -1.68", "C 2.29 1.80 -1.63", "C 1.21 -0.51 -1.76", "H -2.31 0.82 -1.53", "H -1.24 -0.38 -2.41", "H -0.59 3.32 -2.59", "H -1.54 3.04 -1.12", "H 0.18 3.45 -1.00", "H 2.14 2.68 -1.00", "H 2.56 2.14 -2.63", "H 3.14 1.24 -1.22", "H 2.21 -0.92 -1.62", "H 0.59 -1.07 -2.46", "O -1.76 1.59 1.93", "C 1.50 -0.03 1.18", "C -0.67 -1.76 0.32", "O -1.08 -2.83 0.42", "H -2.78 -0.55 -3.93", "H 1.78 -2.24 -3.93", "H -1.60 1.32 -3.93", "O 3.25 2.71 -4.80", "O -1.25 4.24 -4.79", "H 1.12 1.52 -4.57", "H 2.76 -0.18 -3.94", "O -0.38 -0.49 -4.77", "H 0.46 -0.01 -4.73", "H -0.49 4.85 -4.77", "O 0.71 2.37 -4.77", "H 1.82 4.39 -3.96", "H 3.99 3.33 -4.77", "O 1.58 -2.41 -4.85", "O 2.44 0.10 -4.80", "O -2.92 -0.86 -4.82", "H -0.71 -3.39 -3.96", "O -1.96 1.58 -4.79", "Al -0.83 2.70 -5.67", "H 5.32 0.95 -3.93", "Al 3.64 1.19 -5.70", "H -3.64 4.05 -3.93", "Al 0.02 -1.99 -5.69", "O 1.59 4.74 -4.82"]}, "run_times": ["the ground state of a slab in VASP, in PBEsol and then r²SCAN and then HSE06, with its answer to a field (177 atoms): 1,784 s on 16 vCPUs (Intel Xeon).", "a core hole of a slab in VASP, in PBEsol and then r²SCAN and then HSE06, 6 runs (177 atoms): 1,020 to 1,365 s each on 16 vCPUs (AMD EPYC, Intel Xeon)."]}